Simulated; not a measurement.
{"formula": "C6H16Cl4MnN2", "space_group": "P2_1/m", "property": "magnetic ground state among collinear orders", "method": {"name": "r²SCAN+rVV10", "program": "dft", "known_error": "On insulators without a U in our tests, it told rightly whether a magnet has a net moment or is an antiferromagnet in 124 of 135, missed measured ordered moments by 0.4 μB on average, and gave an order to 9 of 22 that really have none. Its competing phases and elements may have used any of our builds. Put on one zero, their energies agreed within 0.13 meV per atom in nine of ten, but about one magnetic run in fifty ended in another state."}, "notes": ["The moments are spins alone, and a site's is that within a sphere whose radius is about 0.4 of its atom's shortest bond.", "A label such as Cl1 counts that element's sites, in the structure's order.", "Without a U, the gap in r²SCAN+rVV10 of a compound with moments on an open d shell can be several times too narrow."], "caution": "Some of these results are doubtful; see the notes after them.", "structure": {"cell": {"a": 5.931, "b": 14.277, "c": 6.855, "beta": 90.11}, "sites": [["N", "4f", 0.0422, 0.081, 0.3762], ["H", "4f", 0.0317, 0.6339, 0.5425], ["H", "4f", 0.0017, 0.1596, 0.1183], ["H", "4f", 0.0487, 0.042, 0.7697], ["H", "4f", 0.2134, 0.07, 0.1093], ["H", "4f", 0.2657, 0.544, 0.7572], ["H", "4f", 0.2678, 0.1742, 0.2421], ["H", "4f", 0.3061, 0.5141, 0.3977], ["H", "4f", 0.3435, 0.0912, 0.5358], ["Mn", "2e", 0.5379, 0.25, 0.7397], ["C", "4f", 0.1319, 0.5092, 0.6754], ["C", "4f", 0.1376, 0.1251, 0.1972], ["C", "4f", 0.2249, 0.0364, 0.4946], ["Cl", "2e", 0.1369, 0.25, 0.7055], ["Cl", "2e", 0.6577, 0.25, 0.4077], ["Cl", "4f", 0.3796, 0.6095, 0.105]], "relaxed_in": "r²SCAN+rVV10", "starting_structure": "a measured one from the Crystallography Open Database"}, "values": {"magnetic_order": "antiferromagnetic", "kind_of_order_is_decided_in_this_method": true, "net_moment_μB_per_formula_unit": 0.0, "site_moments_μB": {"Mn": [4.23, -4.23], "Cl1": [0.05, -0.05], "Cl2": [0.04, -0.04], "Cl3": [0.05, -0.05]}, "list_of_orders": [{"order": "the ground state's order (spins opposed in all of the Mn–Mn pairs at 5.94 Å, none at 6.85 Å and all at 7.87 Å)", "energy_meV_per_magnetic_atom": -3.2}, {"order": "spins opposed in all of the Mn–Mn pairs at 5.94 Å, all at 6.85 Å and none at 7.87 Å", "energy_meV_per_magnetic_atom": -3.1}, {"order": "spins opposed in all of the Mn–Mn pairs at 5.94 Å, none at 6.85 Å and half at 7.87 Å", "energy_meV_per_magnetic_atom": -3.1}, {"order": "spins opposed in all of the Mn–Mn pairs at 5.94 Å, all at 6.85 Å and half at 7.87 Å", "energy_meV_per_magnetic_atom": -3.0}, {"order": "parallel spins", "energy_meV_per_magnetic_atom": 0}]}, "ground_state": {"method": "r²SCAN+rVV10", "program": "dft", "energy_above_hull_meV_per_atom": 104}, "notes_on_the_results": {"notes": ["By their coarse meshes of k-points, the list's energies can be several meV off.", "Its volume ends 6% smaller than in the measured structure from which it began. The calculation leaves out thermal and zero-point expansion.", "Spins are opposed in all of the Mn–Mn pairs at 5.93 Å and in none at 6.85 Å. The spins form alternating (120) layers, 4.6 Å apart.", "This is the lowest state found from 12 collinear starts. The list's distances and energies, per Mn, are from rougher runs with fewer k-points, on the structure relaxed from parallel spins. With the two compared states relaxed and with the full k-points, this state lies 3.3 meV per Mn below parallel spins. The list leaves out further states, from −3.0 up."]}}